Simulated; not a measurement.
{"formula": "LuBi3O6", "space_group": "R-3", "property": "large polarons", "method": {"name": "r²SCAN, by Fröhlich's model and Feynman's solution of it, from the band masses, the Born charges and the vibrations at Γ", "program": "dft", "known_error": "In our tests on six simple semiconductors and halides, the electrons' coupling lay within 20% of the value that follows from measurements in five (listed by Devreese, arXiv:cond-mat/0004497) and was half of it in CuCl (whose measured phonon we took from memory), and holes, edges of d or f bands and compounds of Pb, Bi or Po weren't tested."}, "notes": ["Spin–orbit coupling is left out. Where an edge is made of the levels of Bi, other than s levels, it can change that carrier's mass severalfold, and the other values change with the mass.", "Masses are in electron masses, at the polar phonons' energy from each band edge, and α is the Fröhlich coupling. The model leaves out short-range forces, which can trap a carrier whatever its α.", "Here k is in the reciprocal vectors of the cell that is given.", "The remaining notes are on the crystal's structure and ground state.", "With spin–orbit coupling a gap in r²SCAN is usually too narrow, so it needn't be nearer the real one than the gap without."], "values": {"electron_frohlich_coupling": 3.19, "electron_polaron_binding_meV": 162, "electron_polaron_mass_m_e": 2.5, "hole_frohlich_coupling": 3.58, "hole_polaron_binding_meV": 183, "hole_polaron_mass_m_e": 4.3, "mean_longitudinal_polar_phonon_meV": 49}, "structure": {"cell": {"a": 10.336, "c": 10.951}, "sites": [["Lu", "3a", 0, 0, 0], ["Lu", "3b", 0, 0, 0.5], ["Bi", "18f", 0.0494, 0.257, 0.2058], ["O", "18f", 0.021, 0.1737, 0.869], ["O", "18f", 0.0526, 0.202, 0.3921]], "relaxed_in": "r²SCAN", "starting_structure": "a calculated one from the Materials Project"}, "ground_state": {"method": "r²SCAN", "program": "dft", "energy_above_hull_meV_per_atom": 67, "magnetic_order": "none"}, "notes_on_the_results": {"notes": ["ε∞ is 5.21 and ε₀ is 33.9, and 1/ε∞ − 1/ε₀, as a mean over directions, is 0.161. The longitudinal polar modes that screen most lie between 24 and 75 meV. One mean stands for them only roughly.", "Electrons, at the zone-boundary point k = (0, 1, 0.5): the conductivity mass is 1.2, and α uses ⟨√m⟩² = 1.3. Summed over the polar modes, α is 3.19, and with a mean phonon of 48 meV the length √(ħ/2mω) is 7.8 Å. The polaron is bound by 162 meV, and its mass is 2.5.", "Holes, at the zone-boundary point k = (0.5, 0.5, 0): the conductivity mass is 1.8, and α uses ⟨√m⟩² = 1.6. Summed over the polar modes, α is 3.58, and with a mean phonon of 48 meV the length √(ħ/2mω) is 6.9 Å. The polaron is bound by 183 meV, and its mass is 4.3. By direction and band, the masses run from about 1.0 to 3.5 or more, so one mass stands for them only roughly. Another valley at Γ, 0.09 eV further from the gap, is left out.", "Each band within 0.12 eV of an edge is calculated out to 0.4 Å⁻¹ from it, and interpolated smoothly between the calculated directions. The conductivity mass is from the carriers' mean squared speed in those bands, by Boltzmann's weights. Their kT is set to two fifths of the phonons' energy, so that a parabolic band's current would be carried at that energy.", "For the coupling and the range of masses, a band is taken as a parabola in each direction, which understates α and the polaron's mass where it flattens further out. Where it doesn't reach the phonons' energy, the parabola is fitted where it comes nearest to that, and is rough. In the coupling, a split-off band counts by its Boltzmann factor at 300 K, or is left out if it's over 0.04 eV away and flat in some direction. A polaron's mass is the conductivity mass times the factor that Feynman's whole solution gives for the ellipsoid that best fits its band.", "The remaining notes are on the crystal's structure and ground state.", "Without spin–orbit coupling, a wide gap in r²SCAN of an oxide of Bi is typically within about 10% of the measured edge of absorption."]}, "run_times": {"this_property": ["r²SCAN DFPT Γ-point phonons, permittivity and Born charges with their ground state (20 atoms, 54 k-points, further k-points of its own for the field's response): 3.7 min on 4 vCPUs (Intel Xeon 6975P-C).", "r²SCAN single point with band energies, 2 runs (20 atoms, 54 k-points): 9 s (bands at 3 k-points) and 1.9 min (bands at 77 k-points) on 4 vCPUs.", "r²SCAN single point with band energies (20 atoms, 54 k-points, bands at 189 k-points): 3 s on one H100 GPU.", "r²SCAN single point with band energies, 2 runs (20 atoms, 54 k-points, bands at 3 k-points): 4 to 7 s each on 16 vCPUs.", "Together these used 26 vCPU-minutes and 3 s of an H100."]}}